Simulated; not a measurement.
{"formula": "Y2Zn6Ge3", "space_group": "P-62m", "property": "Bader charges", "method": {"name": "r²SCAN, with Bader's analysis of the density", "program": "our DFT code", "known_error": "In our tests on over 100 crystals, our DFT code's and VASP's mean charges of an element differed by 0.01 e in the median, and by about 0.3 e at most, in perchlorates, where our DFT code's match a calculation with all the electrons."}, "notes": ["Sites are numbered by element in the order of the structure's list, and are given only where an element's atoms differ by 0.05 e or more.", "A Bader charge is not an oxidation state: in a salt it's usually smaller, and in an alloy it also counts how the atoms share the space.", "Our own script averages the atoms' charges, and gives any maximum of the density on a bond between two like atoms of a non-metal or metalloid to those atoms.", "Electrons between the atoms, as in an electride, count as an atom's unless the density has a maximum there."], "structure": {"cell": {"a": 7.529, "c": 3.988}, "sites": [["Y", "2c", "1/3", "2/3", 0], ["Zn", "3f", 0.1901, 0, 0], ["Zn", "3g", 0.7142, 0, 0.5], ["Ge", "3g", 0.3869, 0, 0.5]], "relaxed_in": "r²SCAN", "starting_structure": "a calculated one from the Alexandria database"}, "values": {"mean_charges_e": {"Y": 1.65, "Zn": 0.01, "Ge": -1.13}, "charges_of_unlike_sites_e": {"Zn1": -0.1, "Zn2": 0.13}, "mean_basin_volumes_Å3": {"Y": 16.4, "Zn": 15.6, "Ge": 23.1}}, "ground_state": {"method": "r²SCAN", "program": "our DFT code", "energy_above_hull_meV_per_atom": 12, "magnetic_order": "none"}, "run_times": {"this_property": ["Our DFT code, r²SCAN single point with Bader charges (11 atoms, 637 k-points): 50 s on 4 vCPUs (AMD EPYC)."]}}